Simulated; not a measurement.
{"formula": "AgMn6(P3O10)(P2O7)2", "space_group": "P2_1/m", "property": "magnetic ordering temperature, exchange couplings and magnons", "method": {"name": "r²SCAN+U (U = 1.7 eV on Mn) fit to collinear orders' energies, with a classical Monte Carlo", "program": "The DFT code and UppASD 6.0.2", "known_error": "On oxides and fluorides with a U it was mostly too low, and came within a quarter of the measured ordering temperature for 7 of 9 in our first test but only 1 of 11 in a second, where it gave 0.1 to 2 times the measured one, and it was far too high for a ferromagnetic iodide."}, "notes": ["These values belong to the calculated collinear order, which may well not be the real one, and another order would have others.", "The couplings are from the energies of collinear orders, with the relaxed crystal held. 67 runs were made, in cells of up to 152 atoms. The k-meshes have 8 to 20 points.", "The model leaves out anisotropy, which can hold a collinear order against a small gain.", "The Curie–Weiss temperature is much rougher than an ordering temperature, and can have the wrong sign where couplings compete.", "A coupling's neighbours are the number of such pairs that an atom of its first site has, on average.", "With the same couplings, quantum spins S would have mean-field and Curie–Weiss temperatures (S + 1)/S times as large as these classical ones.", "With a U the couplings and magnons may still be too strong. Classical spins order too low, which can hide that in the temperature.", "An element's sites are numbered as they come in the structure.", "The remaining notes are on the crystal's structure and ground state.", "In our tests on oxides of divalent Mn or Ni, the gap in r²SCAN with a U was mostly too narrow, by up to 1.8 eV.", "r²SCAN+U can choose the wrong magnetic order, or give one to a crystal that really has none."], "caution": "Some of these results are doubtful; see the notes after them.", "values": {"curie_temperature_K": null, "mean_field_temperature_K": null, "curie_weiss_temperature_K": -5.6, "model_keeps_the_order": false, "magnon_bandwidth_meV": null, "mean_spins_with_what_they_induce_μB": {"Mn1": 5.0, "Mn2": 5.0, "Mn3": 5.0}, "chief_couplings": [{"pair": "Mn2–Mn3", "distance_Å": 3.28, "neighbours": 1, "spins": "parallel", "J_meV": -0.23}, {"pair": "Mn2–Mn3", "distance_Å": 3.46, "neighbours": 1, "spins": "parallel", "J_meV": 0.92}, {"pair": "Mn2–Mn3", "distance_Å": 4.61, "neighbours": 1, "spins": "half opposed", "J_meV": -0.02}, {"pair": "Mn2–Mn3", "distance_Å": 5.09, "neighbours": 1, "spins": "parallel", "J_meV": -0.08}, {"pair": "Mn2–Mn3", "distance_Å": 5.52, "neighbours": 1, "spins": "half opposed", "J_meV": -0.02}, {"pair": "Mn2–Mn3", "distance_Å": 6.57, "neighbours": 1, "spins": "half opposed", "J_meV": -0.27}, {"pair": "Mn2–Mn3", "distance_Å": 6.71, "neighbours": 1, "spins": "half opposed", "J_meV": -0.03}, {"pair": "Mn1–Mn3", "distance_Å": 3.41, "neighbours": 1, "spins": "opposed", "J_meV": 0.82}, {"pair": "Mn1–Mn3", "distance_Å": 5.15, "neighbours": 1, "spins": "opposed", "J_meV": -0.03}, {"pair": "Mn1–Mn3", "distance_Å": 5.37, "neighbours": 1, "spins": "opposed", "J_meV": -0.88}, {"pair": "Mn1–Mn3", "distance_Å": 5.51, "neighbours": 1, "spins": "opposed", "J_meV": -0.29}, {"pair": "Mn2–Mn2", "distance_Å": 3.54, "neighbours": 1, "spins": "half opposed", "J_meV": 0.91}, {"pair": "Mn2–Mn2", "distance_Å": 5.29, "neighbours": 1, "spins": "half opposed", "J_meV": -0.95}, {"pair": "Mn2–Mn2", "distance_Å": 5.61, "neighbours": 1, "spins": "half opposed", "J_meV": -0.15}, {"pair": "Mn2–Mn2", "distance_Å": 6.59, "neighbours": 2, "spins": "parallel", "J_meV": -0.26}, {"pair": "Mn1–Mn1", "distance_Å": 3.54, "neighbours": 1, "spins": "half opposed", "J_meV": -0.3}, {"pair": "Mn1–Mn1", "distance_Å": 5.36, "neighbours": 2, "spins": "parallel", "J_meV": -0.12}, {"pair": "Mn1–Mn1", "distance_Å": 6.59, "neighbours": 2, "spins": "parallel", "J_meV": -0.32}, {"pair": "Mn1–Mn2", "distance_Å": 4.54, "neighbours": 1, "spins": "opposed", "J_meV": -0.01}, {"pair": "Mn1–Mn2", "distance_Å": 6.55, "neighbours": 1, "spins": "opposed", "J_meV": -0.02}, {"pair": "Mn1–Mn2", "distance_Å": 6.65, "neighbours": 1, "spins": "opposed", "J_meV": -0.55}, {"pair": "Mn1–Mn2", "distance_Å": 7.09, "neighbours": 1, "spins": "half opposed", "J_meV": -0.03}, {"pair": "Mn3–Mn3", "distance_Å": 5.36, "neighbours": 2, "spins": "parallel", "J_meV": 0.06}, {"pair": "Mn3–Mn3", "distance_Å": 5.7, "neighbours": 1, "spins": "half opposed", "J_meV": -0.37}, {"pair": "Mn3–Mn3", "distance_Å": 6.37, "neighbours": 1, "spins": "half opposed", "J_meV": -0.04}, {"pair": "Mn3–Mn3", "distance_Å": 6.59, "neighbours": 2, "spins": "parallel", "J_meV": -0.34}]}, "structure": {"cell": {"a": 5.361, "b": 26.701, "c": 6.587, "beta": 107.35}, "sites": [["Ag", "2e", 0.2415, 0.25, 0.4117], ["Mn", "4f", 0.1234, 0.6836, 0.2797], ["Mn", "4f", 0.1835, 0.5441, 0.6853], ["Mn", "4f", 0.2111, 0.0984, 0.0856], ["P", "2e", 0.4544, 0.25, 0.9137], ["P", "4f", 0.2463, 0.6679, 0.8075], ["P", "4f", 0.2894, 0.5244, 0.2048], ["P", "4f", 0.3168, 0.11, 0.6145], ["O", "2e", 0.1664, 0.25, 0.7954], ["O", "2e", 0.6366, 0.25, 0.7772], ["O", "4f", 0.0674, 0.6651, 0.9483], ["O", "4f", 0.1175, 0.6944, 0.5992], ["O", "4f", 0.1277, 0.5481, 0.9973], ["O", "4f", 0.1387, 0.5211, 0.3672], ["O", "4f", 0.142, 0.0957, 0.394], ["O", "4f", 0.1558, 0.1227, 0.7648], ["O", "4f", 0.3856, 0.6195, 0.7899], ["O", "4f", 0.4116, 0.0256, 0.1741], ["O", "4f", 0.4578, 0.0584, 0.7053], ["O", "4f", 0.488, 0.6498, 0.3895], ["O", "4f", 0.4952, 0.7035, 0.9328]], "relaxed_in": "r²SCAN+U (U = 1.7 eV on Mn)", "starting_structure": "a measured one from the Crystallography Open Database"}, "ground_state": {"method": "r²SCAN+U", "program": "dft", "energy_above_hull_meV_per_atom": 0, "magnetic_order": "ferrimagnetic", "kind_of_order_is_decided_in_this_method": false}, "notes_on_the_results": {"notes": ["They are fitted to E = −Σ J e·e over pairs of unit vectors, so a positive J favours parallel spins. There are 38 couplings, out to 7.5 Å, which take in those of longer bonds. Of the couplings, 12 are too small to tell from none, and taken as none. The fit has no separate term for 3 bonds within that reach, the shortest at 7.20 Å, so their couplings are either missing or taken in by others. The fit misses the energies by 0.02 meV per spin, where those energies span 3.7 meV per spin. One of the orders lies 1.8 meV per spin below the calculated order.", "All of one atom's couplings add up to: Mn1 +0.07, Mn2 +0.66, Mn3 +0.43 meV. In such a sum each counts as positive where it favours this order. In the model, parallel spins lie 0.92 meV per spin above this order, with the structure held.", "Cooled in UppASD, the model ends in another collinear order, 1.9 meV per spin below this order. That gain is 90.5% of the cooled state's energy. In that state the Mn1–Mn3 pairs at 3.41 Å that are opposed in this order have a mean cosine of +1.00, and the Mn3–Mn3 pairs at 6.59 Å that are parallel in this order have a mean cosine of −1.00.", "In a classical Monte Carlo (UppASD) the cooled state orders at 11 K, against 16 K in mean field. Since that state isn't the collinear order that was calculated, neither of its temperatures is given as a value. In a ferrimagnet the Curie–Weiss temperature describes only the susceptibility far above the transition, and says little about the transition itself.", "The remaining notes are on the crystal's structure and ground state.", "The magnetic order is undecided, since the lowest states are too close to rank with confidence.", "The gap depends on the order: in r²SCAN+U and on the same k-points, another state, with opposed spins and no net moment, has a gap that is 0.14 eV wider."]}, "run_times": {"this_property": ["r²SCAN+U single point, 67 runs (spin-polarised): from 34 s (76 atoms, 20 k-points) to 2.5 min (152 atoms, 10 k-points) on 16 vCPUs (AMD EPYC), summing to 88 min.", "UppASD, classical Heisenberg Monte Carlo temperature scan with the model's ground state (12 spins and 92 couplings per cell, supercells of some thousands of spins): 95 s on 16 vCPUs (AMD EPYC).", "Together these used 24 vCPU-hours."]}}